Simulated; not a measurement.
{"formula": "PbBi6PtI12", "space_group": "R-3", "property": "electric field gradients and quadrupole couplings", "method": {"name": "r²SCAN+rVV10", "program": "dft", "known_error": "In our tests on 74 crystals, 83 quadrupole couplings of various elements lay typically 10% from the measured ones, and within 25% four times in five, though small ones can be far off."}, "notes": ["The gradients are for atoms at rest. Vzz is the tensor's principal value of largest size. A coupling is the size of eQVzz/h, for the isotope's tabulated quadrupole moment Q (Stone, IAEA, INDC(NDS)-0833, 2021, and for Bi arXiv:2503.19488). A site's number counts its element's sites in the structure's order. The gradients are calculated with harder PAW data than usual, which can change the gradients at elements other than Bi by about a tenth.", "Spin–orbit coupling is left out, which can move the gradients at and beside Pb, Bi, Pt and I. In our tests it moved some heavy elements' by next to nothing, and Bi's in Bi₂Se₃ by over half.", "The remaining notes are on the crystal's structure and ground state.", "The ground state's band edges weren't searched for again with spin–orbit coupling, so its gap with that may be too wide. The ground state's two gaps alone don't show whether spin–orbit coupling has inverted the bands.", "Without spin–orbit coupling, the gap in r²SCAN+rVV10 of a compound of Pb, Bi or Po can be far wider than the real one, as it is in PbTe and Bi₂Te₃.", "With spin–orbit coupling a gap in r²SCAN+rVV10 is usually too narrow, unless the bands are inverted, so it needn't be nearer the real one than the gap without."], "values": {"sites": {"Pb": {"Vzz_1e21_V_per_m2": -1.35, "asymmetry": 0.0}, "Bi": {"Vzz_1e21_V_per_m2": -136, "asymmetry": 0.02, "Vzz_axis": "towards a neighbouring Pt", "isotope": "209Bi", "quadrupole_coupling_size_MHz": 1388, "highest_NQR_line_MHz": 231}, "Pt": {"Vzz_1e21_V_per_m2": null}, "I1": {"Vzz_1e21_V_per_m2": -38.2, "asymmetry": 0.65, "isotope": "127I", "quadrupole_coupling_size_MHz": 635, "highest_NQR_line_MHz": 178}, "I2": {"Vzz_1e21_V_per_m2": 14.8, "asymmetry": 0.38, "isotope": "127I", "quadrupole_coupling_size_MHz": 247, "highest_NQR_line_MHz": 72.0}}}, "structure": {"cell": {"a": 15.948, "c": 11.006}, "sites": [["Pb", "3a", 0, 0, 0], ["Bi", "18f", 0.0544, 0.1603, 0.3595], ["Pt", "3b", 0, 0, 0.5], ["I", "18f", 0.0318, 0.6028, 0.1725], ["I", "18f", 0.0616, 0.1866, 0.8299]], "relaxed_in": "r²SCAN+rVV10", "starting_structure": "a calculated one from the Open Quantum Materials Database"}, "ground_state": {"method": "r²SCAN+rVV10", "program": "dft", "energy_above_hull_meV_per_atom": 0, "magnetic_order": "none"}, "notes_on_the_results": {"notes": ["In 10²¹ V/m², Vzz comes out as −0.9 (asymmetry 0.00) at Pt. That isn't given as a value, since it's what is left of large parts that cancel, on which our codes have disagreed.", "Among the atoms of Bi, Vzz lies along 3 different directions.", "By Löwdin's projections, Bi's p orbital along the axis of Vzz holds 1.22 electrons, and the two across it 0.71 each on average. These counts move charge from anions to cations, so they compare only between sites with like neighbours, and to about 0.03 electron. In our tests such counts followed large changes of a gradient, but not always those of about 10%."]}, "run_times": {"this_property": ["r²SCAN+rVV10 single point with electric field gradients (20 atoms, 4×4×4 k-mesh, 800 eV cutoff): 45 s on 16 vCPUs (AMD EPYC).", "r²SCAN+rVV10 single point (20 atoms, 4×4×4 k-mesh): 36 s on 16 vCPUs (AMD EPYC).", "Together these used 22 vCPU-minutes."]}}